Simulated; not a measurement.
{"formula": "NpSe", "space_group": "Fm-3m", "property": "Bader charges", "method": {"name": "r²SCAN+rVV10, with Bader's analysis of the density", "program": "our DFT code", "known_error": "In our tests on over 100 crystals, our DFT code's and VASP's mean charges of an element differed by 0.01 e in the median, and by about 0.3 e at most, in perchlorates, where our DFT code's match a calculation with all the electrons."}, "notes": ["A Bader charge is not an oxidation state: in a salt it's usually smaller, and in an alloy it also counts how the atoms share the space.", "Our own script averages the atoms' charges, and gives any maximum of the density on a bond between two like atoms of a non-metal or metalloid to those atoms.", "Electrons between the atoms, as in an electride, count as an atom's unless the density has a maximum there.", "The values leave out spin–orbit coupling.", "The remaining notes are on the crystal's structure and ground state.", "A partly filled 5f shell has several states in r²SCAN, and a calculation can end in one that is up to 0.1 eV per atom above the lowest, with another gap and another ranking of the magnetic orders. In our tests, r²SCAN's volumes for metals with moments on uranium, plutonium or americium ran from 6% too small to 15% too large.", "The ground state's moments on neptunium are the spins alone, without the orbital moments that spin–orbit coupling brings. The real moments on neptunium, and their order, may be quite different, and in many such metals they vanish.", "DFT can miss strong correlation in the 5f bands of neptunium, so the real states at the Fermi level may be quite different.", "r²SCAN+rVV10 can give a metal moments that are too large, or that the real one lacks, and can choose the wrong order."], "caution": "The crystal's structure or ground state is in some doubt; see the notes after the results.", "values": {"mean_charges_e": {"Np": 1.47, "Se": -1.47}, "mean_basin_volumes_Å3": {"Np": 22.6, "Se": 28.3}}, "structure": {"cell": {"a": 5.883}, "sites": [["Np", "4a", 0, 0, 0], ["Se", "4b", 0.5, 0.5, 0.5]], "relaxed_in": "r²SCAN+rVV10", "starting_structure": "a calculated one from the Materials Project"}, "ground_state": {"method": "r²SCAN+rVV10", "program": "our DFT code", "energy_above_hull_meV_per_atom": 39, "magnetic_order": "ferromagnetic", "kind_of_order_is_decided_in_this_method": false}, "notes_on_the_results": {"notes": ["The remaining notes are on the crystal's structure and ground state.", "The crystal lies 39 meV per atom above another structure of this formula, one from the Materials Project in space group Fm-3m, which starts out like this one and relaxes to a lower minimum.", "The magnetic order is undecided, since the states that were compared may fill their orbitals differently.", "An earlier run with moments ended about 41 meV per atom below the ground state that is given, in a state of the electrons that the final runs didn't find again. So the crystal's energy is probably too high by about that, and the differences between its magnetic orders are in doubt.", "A distortion to a lower symmetry strains the crystal by up to 0.6%, which is averaged out in the structure that is given."]}, "run_times": {"this_property": ["Our DFT code, r²SCAN+rVV10 single point with Bader charges (2 atoms, 16×16×16 k-mesh, spin-polarised): 86 s on 4 vCPUs (AMD EPYC)."]}}